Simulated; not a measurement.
{"formula": "ScGe", "space_group": "Cmcm", "property": "dilute substitutional solute", "of": {"solute": "La"}, "method": {"name": "r²SCAN supercell, relaxed in a fixed cell and corrected for its strain", "program": "dft", "known_error": "In pure non-magnetic metals, plain r²SCAN missed 22 measured heats of solution by 0.13 eV on average and up to 0.5, 32 changes of volume by 0.6 Å³ and up to 3.8, with transition metals' the worst, and 18 bindings with a vacancy by 0.07 eV and up to 0.2, and all three heats at saturation were 0.3 to 0.7 eV too high; no compound was checked."}, "notes": ["One atom of La took the place of one of Sc or Ge in a supercell of 48 atoms that repeats every 10.1 Å, and the atoms were relaxed in the fixed cell. Each of two unlike sites was calculated."], "caution": "Some of these results are doubtful; see the notes after them.", "values": {"replaces": "Sc", "heat_of_solution_from_its_element_eV": -0.85, "chemical_potential_of_the_replaced_atom_for_that_heat_from_its_element_eV": -1.79, "heat_of_solution_at_saturation_eV": 1.11, "change_of_volume_Å3_per_solute_atom": 17.7}, "structure": {"cell": {"a": 4.013, "b": 10.085, "c": 3.768}, "sites": [["Sc", "4c", 0, 0.1364, 0.25], ["Ge", "4c", 0, 0.4102, 0.25]], "relaxed_in": "r²SCAN", "starting_structure": "a calculated one from the Materials Project"}, "ground_state": {"method": "r²SCAN", "program": "dft", "energy_above_hull_meV_per_atom": 0, "magnetic_order": "none"}, "notes_on_the_results": {"notes": ["Its heat of solution on Sc is −0.85 eV, counted from double hcp La (space group P6_3/mmc), so dissolving it gives off heat. That is for the growth of the host that favours the solute most, with a chemical potential, counted from the element at 0 K, of −1.79 eV for Sc, in equilibrium with elemental Ge. The heat would be 3.40 eV on Ge, in the growth that favours each. So those differences needn't be site preferences. The La prefers the site of Sc to that of Ge by 4.85 eV where the host is grown poorest in Sc, and the site of Sc to that of Ge by 3.64 eV where it is poorest in Ge. At saturation the heat on Sc is 1.11 eV, with chemical potentials, counted from the elements at 0 K, of −1.48 eV for La and −1.31 eV for Sc, in equilibrium with solid La₃Ge₅ from the Materials Project and solid La₂Sc₃Ge₄ (structure by analogy). That heat depends on how stable solid La₂Sc₃Ge₄ really is, for which only a predicted structure was used. The higher the heat at saturation, the less dissolves.", "With the La on Sc, relaxing moves the nearest atoms: 7 Ge by 0.04 to 0.21 Å outwards. The La ends 0.10 Å off the site, and as nearest neighbours has 7 Ge at 2.87 to 3.15 Å and 2 Sc at 3.40 Å. By the cell's stress and the host's bulk modulus, each atom of La would swell the crystal by 17.7 Å³, or 93% of a mean atom's volume. For the fixed cell's strain, 0.07 eV has been taken off its energy there. For a large misfit, larger cells changed the heats by up to 0.2 eV in our three tests, and may change them by more. This state has no moments, and no run started with one on the solute.", "On Ge the La would change the volume by +16.5 Å³, ends 0.72 Å off the site, and has 3 Sc at 2.58 to 2.77 Å and 1 Ge at 2.87 Å.", "No site between the atoms was calculated. Each cell was relaxed again after the La had been pushed 0.3 Å off its place, so that no symmetry could hold it. That lowered the cell's energy by 0.06 eV for the lone La on Ge, and the results above are for that form. A lower form may still have been missed. Zero-point motion and the entropy of vibrations are left out."]}, "run_times": {"this_property": ["Choice of a supercell: 2 s on 16 vCPUs (Intel Xeon).", "r²SCAN single point (4 atoms, 1,920 k-points): 49 s on 4 vCPUs (Intel Xeon Platinum 8488C).", "r²SCAN single point, 8 runs: from 19 s (4 atoms, 1,920 k-points) to 5.5 min (48 atoms, 160 k-points, spin-polarised) on 16 vCPUs (AMD EPYC), summing to 19 min.", "r²SCAN relaxation in a fixed cell, 9 runs (48 atoms, 3×3×3 k-mesh): from 28 s (4 steps) to 6.7 min (spin-polarised, 7 steps) on 16 vCPUs (AMD EPYC), summing to 21 min.", "Together these used 11 vCPU-hours.", "Its runs, timed or not, include those on the perfect crystal, but not any shared ones behind its elements' energies and its competing phases."]}}